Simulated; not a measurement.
{"conductor": "Cu (fcc)", "grain_boundary": "asymmetric 52.2° boundary (3 -4 0)/(2 -11 10) (Σ75)", "guest": "O", "series": ["One O atom in each repeat of the asymmetric 52.2° boundary (3 -4 0)/(2 -11 10) (Σ75) of Cu (fcc)"], "method_of_the_energies": "Plane-wave PAW DFT in our DFT code, at 0 K, without vibrations or spin–orbit coupling. The periodic cell has 251 atoms, and two boundaries about 15 Å apart, which an inversion makes alike. r²SCAN relaxed its atoms (to 0.015 eV/Å, on a coarser mesh, and without the program's test for saddles) and its third vector. The energies are single points on a mesh of 20 k-points in the whole zone, in a single layer along the normal, with a Gaussian smearing of 0.15 eV extrapolated to none, and with the search for lower electronic states on. Those in PBEsol and RPBE are on r²SCAN's structures, scaled evenly to each method's own bulk volume. The plane waves fade out smoothly around 540 eV in r²SCAN, 510 eV in PBEsol and 510 eV in RPBE. The segregation energy is the cost of moving the guest to the boundary from the perfect crystal, so a negative one favours the boundary. In the perfect crystal the guest has the lowest of 3 forms that r²SCAN relaxed, in holes that a learned potential proposed or in an atom's place. That cell is fixed, and has 144 sites and 78 k-points. Any of the host's atoms that are gained or lost count at the bulk's energy. The clean boundary has the same cutoffs and k-points.", "method_of_the_resistance": "Landauer transmission at zero bias between two semi-infinite perfect crystals, from plane-wave PAW DFT in our DFT code, in r²SCAN, PBEsol and LAK (the meta-GGA of Lebeda, Aschebrock and Kümmel), all on one structure. The junction's potential comes from a slab of 379 atoms, with about 15 Å or more of each crystal, k-points that span 38 Å or more, a Gaussian smearing of 0.1 eV and no search for lower electronic states. Each crystal's potential comes from a bulk run of its own. The plane waves fade out smoothly around 540 eV in r²SCAN, 510 eV in PBEsol and 570 eV in LAK. The conductance per area, G, is averaged over the electrons' energies at 300 K, with the atoms at rest, and is summed over 62 inequivalent k-points in r²SCAN, on a fixed mesh of 12×10. With G₁ and G₂ the perfect crystals' ballistic conductances, the specific resistance is 1/G − (1/G₁ + 1/G₂)/2, a formula that takes the arriving electrons' directions to be randomised. 1 fΩ m² is 10⁻¹⁵ Ω m². The junction is one boundary of the periodic cell, cut midway to the next on each side, and not relaxed again. The program's second, refined self-consistent run was left out.", "structure_found_by": "The clean boundary is the lowest that r²SCAN relaxed after a search on learned potentials. The learned potential PET-MAD relaxed one O atom in each of 176 of the boundary's holes, which gave 96 unlike sites that lie within 4 Å of its plane and beside a disturbed atom. This series takes that potential's three lowest, and others spread evenly over its ranks. This one was number 3 from the lowest, and r²SCAN relaxed it, with no annealing. The guests repeat with the cell.", "tests": "For three lone O and C atoms at such boundaries in Ru and Cu, finer meshes at the boundary changed the segregation energy by at most 0.025 eV (2.5%). A finer sum over k-points, with 15 Å of each crystal in place of 11, changed the added resistance by at most 3% of itself. Thicker grains weren't tested with a guest. Without one, grains about 1.7 times as thick changed the resistance by 7% in MoSi2, by 4% in Cu and by under 2% in seven other conductors. On 15 ordered grain boundaries in 11 conductors, 25 Å of each crystal in the slab changed the resistance by at most 0.5%. As a second code, SIESTA with TBtrans repeated 21 of our smaller general boundaries and faults in PBEsol, on the same structures and by the same formula. Of those, 9 had guests, and all were drawn at random. Our DFT code's whole resistance differed from SIESTA's by a median 0.9%, and by at most 19%.", "lab_check": "We found no usable measurement of what a known amount of an impurity adds to a boundary's resistance. On elemental metals' clean boundaries this method missed its lab check, as in earlier studies, since real polycrystals resisted up to several times as much. These energies haven't been compared with measurements.", "geometry": {"chosen": "At random, from the boundaries with unlike planes on the two sides that fit a small periodic cell, are turned by over 15° and lie over 10° from a symmetric one, leaving out those near Σ3 to Σ11. It stands for a general boundary, but isn't a draw from a real film's.", "lower grain": {"plane": "(3 -4 0)", "along_x": "[4 3 1]"}, "upper grain": {"plane": "(2 -11 10)", "along_x": "[5 0 -1]"}, "disorientation_deg": 52.2, "that_smallest_equivalent_rotation's_axis_from_the_boundary's_normal_deg": 90, "sigma": 75, "largest_strain_of_either_grain_in_the_plane_percent": 0.0, "r²SCAN_lattice_constants_A": [3.576, 3.576, 3.576]}, "doubts": ["Some of these results are doubtful; see the notes after them."], "guests_per_nm2": 1.04, "segregation_energy_eV": {"r²SCAN": -1.14, "PBEsol": -1.16, "RPBE": -0.96}, "resistance": {"r²SCAN": {"specific_resistance_fOhm_m2": 0.316, "conductance_per_fOhm_m2": 0.8535, "perfect_crystal's_ballistic_conductance_per_fOhm_m2": 1.17, "percent_of_channels_reflected": 26.9, "percent_that_must_reflect_for_want_of_a_channel_at_the_same_wavevector_of_this_cell": 3.0, "change_in_the_resistance_on_every_other_k_point_percent": 0.8}, "PBEsol": {"specific_resistance_fOhm_m2": 0.313, "conductance_per_fOhm_m2": 0.856, "perfect_crystal's_ballistic_conductance_per_fOhm_m2": 1.17, "percent_of_channels_reflected": 26.8, "percent_that_must_reflect_for_want_of_a_channel_at_the_same_wavevector_of_this_cell": 3.0, "change_in_the_resistance_on_every_other_k_point_percent": 0.6}, "LAK": {"specific_resistance_fOhm_m2": 0.322, "conductance_per_fOhm_m2": 0.8476, "perfect_crystal's_ballistic_conductance_per_fOhm_m2": 1.17, "percent_of_channels_reflected": 27.3, "percent_that_must_reflect_for_want_of_a_channel_at_the_same_wavevector_of_this_cell": 3.0, "change_in_the_resistance_on_every_other_k_point_percent": 0.4}}, "its_range_across_methods_as_percent_of_their_mean": 3.0, "resistivity_that_one_such_boundary_across_a_line_every_10_nm_would_add_uOhm_cm": {"r²SCAN": 3.16, "PBEsol": 3.13, "LAK": 3.22}, "the_clean_boundary": {"r²SCAN_energy_J_m2": 0.93, "specific_resistance_fOhm_m2": {"r²SCAN": 0.196, "PBEsol": 0.195, "LAK": 0.202}}, "added_resistance": {"fOhm_m2": {"r²SCAN": 0.12, "PBEsol": 0.118, "LAK": 0.121}, "as_percent_of_the_clean": {"r²SCAN": 61.1, "PBEsol": 60.3, "LAK": 59.8}, "agreement": "Every method has the resistance rise.", "fOhm_m2_on_every_other_k_point": {"r²SCAN": 0.119, "PBEsol": 0.117, "LAK": 0.12}}, "the_boundary": {"about": "In r²SCAN, against the perfect crystal with as many atoms. An atom is disturbed if its dozen or so nearest neighbours lie, as a root mean square, over 0.25 Å from their places on either side. Those counts, the distances and the holes are of the host's atoms alone. A guest's neighbours reach to 1.25 times its shortest bond to another element, allowing for the atoms' sizes.", "guests": [{"height_over_the_boundary's_plane_A": 0.9, "neighbours_A": [["Cu", 1.97], ["Cu", 1.98], ["Cu", 1.99], ["Cu", 2.0], ["Cu", 2.0]], "Voronoi_volume_A3": 9.6, "Bader_charge_e": -1.11}], "the_guest_in_the_bulk": {"sort": "an added atom", "neighbours_A": [["Cu", 1.96], ["Cu", 1.96], ["Cu", 1.97], ["Cu", 1.97], ["Cu", 1.97], ["Cu", 1.97]], "Voronoi_volume_A3": 7.6, "Bader_charge_e": -1.17}, "farthest_that_a_host_atom_moved_A": 1.03, "with_the_guests": {"repeat's_area_A2": 95.9, "excess_volume_A3_per_A2": 0.29, "disturbed_atoms_per_nm2": 40.7, "thickness_of_their_layer_A": 6.6, "change_in_pairs_within_3.05_A_per_nm2": {"Cu–Cu": -15.6}, "shortest_distances_A": {"Cu–Cu": {"here": 2.28, "in_the_bulk": 2.53}}, "roomiest_hole's_distance_to_its_atoms_A": {"here": 1.99, "in_the_bulk": 1.79}}, "clean": {"repeat's_area_A2": 95.9, "excess_volume_A3_per_A2": 0.21, "disturbed_atoms_per_nm2": 38.6, "thickness_of_their_layer_A": 5.9, "change_in_pairs_within_3.05_A_per_nm2": {"Cu–Cu": -10.4}, "shortest_distances_A": {"Cu–Cu": {"here": 2.29, "in_the_bulk": 2.53}}, "roomiest_hole's_distance_to_its_atoms_A": {"here": 2.0, "in_the_bulk": 1.79}}}, "structure": {"repeat_in_the_plane_A": [[9.1162, 0.0, 0.0], [2.1037, 10.5187, 0.0]], "lower_crystal": {"fills_the_heights_below_A": -0.179, "vectors_A": [[0.7012, 3.5062, 0.0], [-8.415, 3.5062, 0.0], [-2.4544, 0.4909, 0.3576]], "atoms_A": [["Cu", 9.817, 3.506, 0.0]]}, "atoms_between_A": [["Cu", 0.695, 3.505, -0.01], ["Cu", 0.0, 0.0, 0.0], ["Cu", 1.408, 7.014, 0.01], ["Cu", 8.066, 7.504, 0.364], ["Cu", 7.362, 4.004, 0.365], ["Cu", 6.659, 0.485, 0.367], ["Cu", 5.61, 7.996, 0.71], ["Cu", 4.2, 0.981, 0.71], ["Cu", 4.911, 4.49, 0.717], ["Cu", 2.452, 4.984, 1.057], ["Cu", 1.747, 1.472, 1.064], ["Cu", 3.156, 8.483, 1.067], ["Cu", 8.401, 1.96, 1.424], ["Cu", 9.121, 5.486, 1.439], ["Cu", 9.81, 8.97, 1.44], ["Cu", 5.957, 2.456, 1.781], ["Cu", 6.666, 5.973, 1.792], ["Cu", 7.354, 9.456, 1.798], ["Cu", 4.207, 6.458, 2.13], ["Cu", 4.898, 9.948, 2.141], ["Cu", 3.504, 2.953, 2.144], ["Cu", 1.043, 3.447, 2.467], ["Cu", 2.438, 10.435, 2.487], ["Cu", 1.752, 6.957, 2.519], ["Cu", 7.718, 3.953, 2.853], ["Cu", 6.99, 0.395, 2.881], ["Cu", 8.416, 7.44, 2.889], ["Cu", 4.543, 0.899, 3.199], ["Cu", 5.949, 7.92, 3.221], ["Cu", 5.264, 4.444, 3.226], ["Cu", 2.799, 4.935, 3.539], ["Cu", 2.098, 1.392, 3.549], ["Cu", 3.489, 8.408, 3.579], ["Cu", 8.735, 1.885, 3.879], ["Cu", 9.477, 5.437, 3.957], ["Cu", 10.151, 8.896, 3.973], ["Cu", 6.305, 2.406, 4.242], ["Cu", 7.021, 5.923, 4.312], ["Cu", 7.691, 9.351, 4.333], ["Cu", 4.536, 6.406, 4.636], ["Cu", 3.88, 2.893, 4.646], ["Cu", 5.234, 9.849, 4.652], ["Cu", 1.383, 3.368, 4.893], ["Cu", 2.773, 10.366, 4.955], ["Cu", 2.089, 6.908, 5.075], ["Cu", 8.069, 3.904, 5.333], ["Cu", 7.313, 0.314, 5.403], ["Cu", 8.785, 7.372, 5.455], ["Cu", 4.883, 0.818, 5.631], ["Cu", 6.266, 7.817, 5.761], ["Cu", 5.616, 4.429, 5.766], ["Cu", 3.102, 4.823, 5.976], ["Cu", 2.512, 1.325, 6.015], ["Cu", 3.797, 8.363, 6.136], ["Cu", 9.069, 1.825, 6.295], ["Cu", 9.813, 5.341, 6.518], ["Cu", 10.463, 8.916, 6.589], ["Cu", 6.608, 2.361, 6.638], ["Cu", 7.4, 5.855, 6.85], ["Cu", 8.025, 9.226, 6.913], ["Cu", 4.671, 6.288, 7.139], ["Cu", 5.582, 9.767, 7.206], ["Cu", 4.267, 2.916, 7.245], ["Cu", 1.648, 3.177, 7.275], ["Cu", 3.163, 10.422, 7.351], ["Cu", 2.301, 6.909, 7.643], ["Cu", 8.299, 3.678, 7.813], ["Cu", 7.807, 0.583, 7.945], ["Cu", 5.274, 0.707, 7.951], ["Cu", 9.004, 7.376, 8.116], ["Cu", 6.336, 7.58, 8.267], ["Cu", 2.959, 4.717, 8.38], ["Cu", 6.042, 4.744, 8.509], ["Cu", 2.866, 1.319, 8.559], ["Cu", 4.119, 8.467, 8.738], ["Cu", 9.746, 5.201, 9.03], ["Cu", 6.501, 2.429, 9.035], ["Cu", 0.865, 2.665, 9.43], ["Cu", 9.892, 9.288, 9.479], ["Cu", 4.296, 6.146, 9.604], ["Cu", 7.446, 9.185, 9.634], ["Cu", 0.984, 0.172, 9.676], ["Cu", 4.37, 3.416, 9.814], ["Cu", 7.639, 6.356, 9.903], ["O", 2.612, 8.769, 9.979], ["Cu", 4.788, 1.044, 10.156], ["Cu", 1.905, 6.925, 10.248], ["Cu", 7.946, 3.936, 10.269], ["Cu", 8.182, 1.389, 10.435], ["Cu", 2.317, 4.482, 10.725], ["Cu", 5.201, 10.029, 10.788], ["Cu", 5.695, 7.619, 10.829], ["Cu", 2.63, 1.966, 10.954], ["Cu", 5.852, 5.013, 11.123], ["Cu", 8.925, 7.986, 11.344], ["Cu", 8.65, 10.495, 11.416], ["Cu", 6.183, 2.549, 11.459], ["Cu", 9.347, 5.527, 11.57], ["Cu", 3.423, 8.571, 11.796], ["Cu", 9.658, 3.032, 11.861], ["Cu", 3.745, 6.071, 12.013], ["Cu", 0.903, 0.579, 12.022], ["Cu", 4.058, 3.565, 12.304], ["Cu", 6.905, 9.095, 12.35], ["Cu", 7.242, 6.55, 12.492], ["Cu", 4.416, 1.073, 12.498], ["Cu", 7.584, 4.09, 12.773], ["Cu", 10.384, 9.569, 12.846], ["Cu", 1.636, 7.086, 12.897], ["Cu", 7.918, 1.571, 12.927], ["Cu", 1.965, 4.596, 13.211], ["Cu", 4.786, 10.094, 13.346], ["Cu", 5.142, 7.606, 13.365], ["Cu", 2.314, 2.115, 13.442], ["Cu", 5.47, 5.107, 13.65], ["Cu", 8.648, 8.112, 13.87], ["Cu", 6.185, 0.109, 13.902], ["Cu", 5.82, 2.629, 13.906], ["Cu", 8.995, 5.627, 14.102], ["Cu", 3.04, 8.63, 14.32], ["Cu", 9.325, 3.136, 14.362], ["Cu", 0.563, 0.629, 14.43], ["Cu", 3.379, 6.139, 14.536], ["Cu", 3.713, 3.652, 14.826], ["Cu", 6.538, 9.148, 14.85], ["Cu", 4.066, 1.15, 14.926], ["Cu", 6.882, 6.652, 14.989]], "upper_crystal": {"fills_the_heights_above_A": 15.134, "vectors_A": [[9.1162, 0.0, 0.0], [2.1037, 10.5187, 0.0], [0.3506, -2.5011, 0.1192]], "atoms_A": [["Cu", 6.882, 6.659, 15.074]]}}, "notes_on_the_results": {"doubts": ["Atoms in the middle between the two boundaries lie up to 0.2 Å from the crystal's sites, so the junction is strained where it meets the perfect crystals, and a longer cell may give other values."]}, "run_times": ["relaxations of the guest in the boundary's holes, on the learned potential PET-MAD (251 atoms): 1,063 s on 32 vCPUs (AMD EPYC).", "r²SCAN relaxation of the boundary with its guest, in our DFT code (251 atoms): 20 s on one H200.", "r²SCAN single points of the grains' perfect crystals, in our DFT code, 2 runs (1 atoms): 8 to 14 s each on one H200.", "r²SCAN relaxation of the clean boundary, in our DFT code (249 atoms): 11 s on one H200.", "relaxations of the guest in the perfect crystal's holes, on the learned potential PET-MAD (145 atoms): 118 s on 16 vCPUs (AMD EPYC).", "r²SCAN relaxation of the guest in the perfect crystal, in our DFT code, 3 runs (144 to 145 atoms): 145 to 305 s each on 16 vCPUs (AMD EPYC).", "r²SCAN single point of the perfect supercell, in our DFT code (144 atoms): 45 s on 16 vCPUs (AMD EPYC).", "r²SCAN single point of the guest in the perfect crystal, in our DFT code (145 atoms): 108 s on one H200.", "r²SCAN single point of the perfect supercell, in our DFT code (144 atoms): 127 s on one H200.", "PBEsol relaxation of the bulk, in our DFT code (1 atoms): 6 s on 16 vCPUs (AMD EPYC).", "PBEsol single point of the guest in the perfect crystal, in our DFT code (145 atoms): 56 s on one H200.", "PBEsol single point of the perfect supercell, in our DFT code (144 atoms): 35 s on one H200.", "RPBE relaxation of the bulk, in our DFT code (1 atoms): 6 s on 16 vCPUs (AMD EPYC).", "RPBE single point of the guest in the perfect crystal, in our DFT code (145 atoms): 69 s on one H200.", "RPBE single point of the perfect supercell, in our DFT code (144 atoms): 41 s on one H200.", "r²SCAN single point of the bicrystal with its guests, in our DFT code (251 atoms): 105 s on one H200.", "PBEsol single point of the bicrystal with its guests, in our DFT code (251 atoms): 37 s on one H200.", "PBEsol single points of the grains' perfect crystals, in our DFT code (1 atoms): 14 s on one H200.", "RPBE single point of the bicrystal with its guests, in our DFT code (251 atoms): 63 s on one H200.", "RPBE single points of the grains' perfect crystals, in our DFT code (1 atoms): 12 s on one H200.", "r²SCAN single point of the bicrystal, in our DFT code (249 atoms): 128 s on one H200.", "PBEsol single point of the bicrystal, in our DFT code (249 atoms): 43 s on one H200.", "RPBE single point of the bicrystal, in our DFT code (249 atoms): 45 s on one H200.", "r²SCAN transmission in our DFT code, 2 runs (378 to 379 atoms): 236 to 242 s each on one H200.", "PBEsol transmission in our DFT code, 2 runs (378 to 379 atoms): 211 to 226 s each on one H200.", "LAK transmission in our DFT code, 2 runs (378 to 379 atoms): 264 to 444 s each on one H200.", "r²SCAN relaxation of the boundary with its guests taken out again, in our DFT code (249 atoms): 30 s on one H100."]}